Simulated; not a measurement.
{"formula": "IrV3Te8", "space_group": "C2/m", "property": "magnetic ground state among collinear orders", "method": {"name": "r²SCAN+rVV10", "program": "dft", "known_error": "On metals of V to Ni other than oxides and halides in our tests, it told rightly whether a magnet has a net moment or is an antiferromagnet in 82 of 96, made strong magnets' net moments 14% too large on average, and gave moments to 13 of 22 that have no magnetic order. Its competing phases and elements may have used any of our builds. Put on one zero, their energies agreed within 0.13 meV per atom in nine of ten, but about one magnetic run in fifty ended in another state."}, "notes": ["The moments are spins alone, and a site's is that within a sphere whose radius is about 0.4 of its atom's shortest bond.", "A label such as V1 counts that element's sites, in the structure's order.", "The values with spin–orbit coupling rest on a further run, with no atom moved and the spins started along c. All the others leave it out.", "Plain r²SCAN's moments in the antiferromagnetic metals that we tested were about right where the measured ones are large, but 1 to 2 μB too high where those are about 2 μB or less. Plain r²SCAN also gives moments, small or large, to many metals that have no magnetic order."], "caution": "Some of these results are doubtful; see the notes after them.", "values": {"magnetic_order": "antiferromagnetic", "kind_of_order_is_decided_in_this_method": true, "net_moment_μB_per_formula_unit": 0.0, "site_moments_μB": {"Ir": [0.07, -0.07], "V1": [1.61, -1.61], "V2": [1.39, -1.39], "Te2": [0.07, -0.07], "Te3": [0.09, -0.09], "Te5": [0.08, -0.08], "Te4": [0.07, -0.07], "Te1": [0.1, -0.1]}, "with_spin_orbit": {"sizes_of_spin_moments_μB": {"V": {"from": 1.4, "to": 1.61}}}, "without_it_on_the_same_k_points": {"sizes_of_spin_moments_μB": {"V": {"from": 1.39, "to": 1.6}}}, "list_of_orders_from_another_structure_or_filling": [{"order": "parallel spins", "energy_meV_per_magnetic_atom": 0}, {"order": "spins opposed in none of the V–V pairs at 3.68 Å and all at 7.09 Å", "energy_meV_per_magnetic_atom": 6.3}, {"order": "spins opposed in 2/3 of the V–V pairs at 3.68 Å and 2/3 at 7.09 Å", "energy_meV_per_magnetic_atom": 17.0}, {"order": "spins opposed in 2/3 of the V–V pairs at 3.68 Å and 1/3 at 7.09 Å", "energy_meV_per_magnetic_atom": 18.0}, {"order": "the ground state's order (spins opposed in 1/3 of the V–V pairs at 3.68 Å and 1/6 at 7.09 Å)", "energy_meV_per_magnetic_atom": 33}]}, "structure": {"cell": {"a": 12.324, "b": 7.448, "c": 14.155, "beta": 106.28}, "sites": [["Ir", "4i", 0.2249, 0, 0.2522], ["V", "4i", 0.2599, 0, 0.7504], ["V", "8j", 0.0176, 0.2196, 0.252], ["Te", "4i", 0.123, 0, 0.3945], ["Te", "4i", 0.1235, 0, 0.8768], ["Te", "4i", 0.3806, 0, 0.6256], ["Te", "4i", 0.3831, 0, 0.1516], ["Te", "8j", 0.1266, 0.2498, 0.1192], ["Te", "8j", 0.1327, 0.2595, 0.6367]], "relaxed_in": "r²SCAN+rVV10", "starting_structure": "a calculated one from the Alexandria database"}, "ground_state": {"method": "r²SCAN+rVV10", "program": "dft", "energy_above_hull_meV_per_atom": 85}, "notes_on_the_results": {"notes": ["By their coarse meshes of k-points, the list's energies can be several meV off.", "The runs in the list of orders had another structure, spin state or filling of the orbitals than the ground state, so their energies don't measure the coupling of its spins.", "The crystal's relaxation began in space group R-3m with 12 atoms in the primitive cell, and didn't keep that symmetry.", "Spins are parallel out to 3.46 Å, and opposed in all of the V1–V2 pairs at 3.78 Å and in none of the V2–V2 pairs at 4.18 Å.", "This is the lowest state found from nine collinear starts. The list's distances and energies, per V, are from rougher runs with fewer k-points, on the structure to which parallel spins first relaxed. With the two compared states relaxed and with the full k-points, this state lies 11.4 meV per V below parallel spins. The list leaves out further states, from +32 up.", "This order ends lower than in the list, after a relaxation that strains the crystal by up to 3.3% and shifts atoms by up to 0.34 Å.", "Parallel spins gain 180 meV per V by a distortion that changes the crystal's symmetry, to which an opposed order led, and the comparison allows for that."]}}